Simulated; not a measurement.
{"formula": "BaGdAgTe2Se", "space_group": "Cmcm", "property": "band gap", "method": {"name": "HSE06, without phonons or spin–orbit coupling, but for the values that name the coupling", "program": "dft", "known_error": "In our tests on 80 compounds of Cu or Ag, HSE06 missed the measured gap by 0.35 eV on average, and was usually too narrow."}, "notes": ["Whether the gap is direct is judged in the zone of the magnetic cell, which is twice as large as the crystal's primitive cell and folds its bands.", "That is with the moments along c, and is only an estimate, since a magnet's band edges may be other states in the two methods.", "The remaining notes are on the crystal's structure and ground state.", "r²SCAN+rVV10 can choose the wrong magnetic order, or give one to a crystal that really has none."], "caution": "The crystal's structure or ground state is in some doubt; see the notes after the results.", "values": {"band_gap_eV": 1.49, "gap_type": "direct", "least_direct_gap_eV": 1.49, "band_gap_with_spin_orbit_eV": 1.32}, "structure": {"cell": {"a": 4.47, "b": 14.803, "c": 10.985}, "sites": [["Ag", "4c", 0, 0.4738, 0.25], ["Ba", "4c", 0, 0.7372, 0.25], ["Gd", "4a", 0, 0, 0], ["Te", "8f", 0, 0.3575, 0.0526], ["Se", "4c", 0, 0.0735, 0.25]], "relaxed_in": "r²SCAN+rVV10", "starting_structure": "a calculated one from the Open Quantum Materials Database"}, "ground_state": {"method": "r²SCAN+rVV10", "program": "dft", "energy_above_hull_meV_per_atom": 1, "band_gap_eV": 1.16, "band_gap_with_spin_orbit_eV": 0.99, "magnetic_order": "antiferromagnetic", "kind_of_order_is_decided_in_this_method": false}, "notes_on_the_results": {"notes": ["The gap with spin–orbit coupling is HSE06's, less the 0.17 eV that the coupling takes from the gap in r²SCAN+rVV10 on this structure.", "The remaining notes are on the crystal's structure and ground state.", "The magnetic order is undecided, since the lowest states are too close to rank with confidence.", "The gap depends on the order: in r²SCAN+rVV10 and on the same k-points, another state, with a net moment of 7.0 μB per formula unit, has a gap that is 0.22 eV narrower.", "The ground state's band edges weren't searched for again with spin–orbit coupling, so its gap with that may be too wide."]}, "run_times": {"this_property": ["HSE06 single point with band energies (24 atoms, 12 k-points, bands at 3 k-points, spin-polarised): 95 s on 32 vCPUs (Intel Xeon).", "PBEsol+U single point (24 atoms, 4 k-points, spin-polarised): 17 s on 4 vCPUs (Intel Xeon).", "HSE06 single point (24 atoms, 12 k-points, spin-polarised): 70 s on 32 vCPUs (Intel Xeon).", "Together these used 89 vCPU-minutes."]}}